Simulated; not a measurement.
{"formula": "Cs2KTlCl6", "space_group": "Fm-3m", "property": "refractive index and optical absorption", "method": {"name": "r²SCAN+rVV10 by independent particles, moved to HSE06's gap, without excitons, local fields, phonons or spin–orbit coupling", "program": "dft", "known_error": "In our tests on 54 crystals with direct gaps over 1.2 eV, it missed the refractive index measured below the gap by 3% on average, while Abbe numbers were about a quarter too high, and absorption near the edge was often only half the measured."}, "notes": ["If p, d or f levels of Tl form a band edge, spin–orbit coupling mixes them, which can brighten a weak or forbidden transition, though not one that parity forbids.", "The onsets share the error of HSE06's gap. In our tests on 150 semiconductors to which it gave 1 to 4 eV, HSE06 missed the measured gap by 0.3 eV on average, and was up to about 1 eV too narrow in ionic ones.", "The remaining notes are on the crystal's structure and ground state.", "The gap of a halide in r²SCAN+rVV10 is typically 25 to 35% too narrow, by our tests."], "structure": {"cell": {"a": 10.98}, "sites": [["Cs", "8c", 0.25, 0.25, 0.25], ["K", "4a", 0, 0, 0], ["Tl", "4b", 0.5, 0.5, 0.5], ["Cl", "24e", 0.2652, 0, 0]], "relaxed_in": "r²SCAN+rVV10", "starting_structure": "a calculated one from the Materials Project"}, "values": {"refractive_index_at_long_wavelengths": 1.7, "electronic_permittivity": 2.91, "refractive_index_at_589_nm": 1.74, "abbe_number": 28, "onset_of_direct_absorption_at_1_per_μm_eV": 4.08, "onset_above_band_gap_eV": 0.32, "onset_of_direct_absorption_at_10_per_μm_eV": 4.47, "direct_absorption_at_589_nm_per_μm": 0, "efficiency_of_an_ideal_solar_cell_0.5_μm_thick_by_direct_absorption_percent": 0.0}, "ground_state": {"method": "r²SCAN+rVV10", "program": "dft", "energy_above_hull_meV_per_atom": 13, "magnetic_order": "none"}, "notes_on_the_results": {"notes": ["Every transition is moved up by 0.86 eV, which makes the least direct gap 3.80 eV, as in HSE06. The band gap in HSE06 is 3.76 eV, and without phonons nothing is absorbed between the two.", "The transition across r²SCAN+rVV10's least direct gap, at Γ, is forbidden or nearly so: its Kane energy 2|p|²/m is under 0.01 eV. The first transition at that point whose mean Kane energy is 1 eV or more lies 0.33 eV higher.", "Up to 11 eV, the mean ε₂, smoothed by 0.1 eV, has peaks of 1.8 at 4.8 eV, 5.8 at 6.3 eV, 4.3 at 9.0 eV and 3.6 at 10.4 eV."]}, "run_times": {"this_property": ["HSE06 single point with band energies (10 atoms, 3×3×3 k-mesh, bands at 3 k-points): 19 s on 16 vCPUs (Intel Xeon).", "r²SCAN+rVV10 single point with independent-particle optics (10 atoms, 4×4×4 k-mesh, 99 bands, k·p interpolation between the k-points): 22 s on 4 vCPUs (Intel Xeon).", "r²SCAN+rVV10 single point with independent-particle optics (10 atoms, 4×4×4 k-mesh, 1 k-point for the optics, 24 empty bands): 16 s on 4 vCPUs (Intel Xeon).", "Together these used 7.6 vCPU-minutes."]}}